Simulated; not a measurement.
{"formula": "CuAlSeS", "space_group": "Cc", "property": "Seebeck coefficient against doping and temperature", "of": {"carriers": "holes"}, "method": {"name": "Boltzmann equation at a constant relaxation time, on HSE06's bands with spin–orbit coupling, as our own script fitted them to its levels and r²SCAN's", "program": "The DFT code and BoltzTraP2 26.3.1", "known_error": "In our only tests with gaps over 1 eV in r²SCAN, on three oxides and TiCoSb, whose gaps reach 2.2 eV, it fell short of all 14 measured coefficients, typically by a third."}, "notes": ["BoltzTraP2 interpolated the bands from 399 k-points that symmetry leaves distinct, and misses further points near the edges by about 1 meV.", "Each mass is that of one parabolic band with as many holes and the same conductivity or Seebeck coefficient.", "The values without an axis are for grains of all orientations side by side. In so low a symmetry the axes are the conductivity's principal ones, which are found anew at each doping and temperature.", "While one sign of carrier conducts, the coefficient depends on how the relaxation time changes with energy, and not on its length. The second set of values has scattering in proportion to the density of states, which in doped crystals missed measurements by more, nearly always falling short, and sometimes had the wrong sign.", "Doping only moves the Fermi level in the static crystal's bands, which is crude at 10²¹ per cm³. Phonon drag and polarons are left out, and whether the crystal can be so doped or so heated isn't calculated.", "The remaining notes are on the crystal's structure and ground state.", "r²SCAN puts Cu's and Ag's filled d levels too high, so such a compound's gap is typically 0.6 to 1.1 eV too narrow, and can close."], "values": {"net_doping_per_cm3": [1e+18, 1e+19, 1e+20, 1e+21], "seebeck_coefficient_microvolt_per_K": {"300 K": [481, 288, 132, 76], "600 K": [630, 434, 255, 140], "900 K": [732, 535, 344, 186]}, "seebeck_coefficient_with_scattering_by_density_of_states_microvolt_per_K": {"300 K": [399, 208, 56, 4], "600 K": [513, 317, 135, 23], "900 K": [596, 398, 207, 61]}, "seebeck_coefficient_by_axis_microvolt_per_K": {"best conducting": {"300 K": [472, 279, 118, 57], "600 K": [602, 405, 225, 115], "900 K": [699, 502, 312, 163]}, "second": {"300 K": [500, 307, 150, 81], "600 K": [654, 458, 276, 145], "900 K": [749, 551, 358, 192]}, "third": {"300 K": [493, 302, 161, 102], "600 K": [688, 492, 313, 174], "900 K": [784, 586, 393, 215]}}, "conductivity_over_relaxation_time_1e18_per_ohm_m_s": {"300 K": [0.038, 0.37, 3.1, 21], "600 K": [0.027, 0.27, 2.5, 19], "900 K": [0.021, 0.21, 2.0, 17]}, "conductivity_over_relaxation_time_by_axis_1e18_per_ohm_m_s": {"best conducting": {"300 K": [0.074, 0.72, 5.7, 28], "600 K": [0.047, 0.46, 4.1, 25], "900 K": [0.031, 0.31, 2.9, 21]}, "second": {"300 K": [0.025, 0.25, 2.3, 20], "600 K": [0.022, 0.22, 2.1, 18], "900 K": [0.018, 0.18, 1.8, 16]}, "third": {"300 K": [0.014, 0.14, 1.2, 15], "600 K": [0.014, 0.14, 1.4, 15], "900 K": [0.014, 0.14, 1.4, 14]}}, "fermi_level_below_the_valence_band_top_eV": {"300 K": [-0.08, -0.02, 0.07, 0.22], "600 K": [-0.23, -0.11, 0.02, 0.19], "900 K": [-0.43, -0.25, -0.07, 0.14]}, "conductivity_mass_in_electron_masses": {"300 K": [0.75, 0.77, 0.91, 1.3], "600 K": [1.0, 1.0, 1.1, 1.5], "900 K": [1.3, 1.4, 1.4, 1.7]}, "seebeck_mass_in_electron_masses": {"300 K": [0.91, 0.93, 1.1, 2.6], "600 K": [1.4, 1.5, 1.6, 2.8], "900 K": [2.1, 2.1, 2.2, 2.8]}, "highest_power_factor_over_relaxation_time_1e10_W_per_m_K2_s": {"300 K": 12, "600 K": 38, "900 K": 59}, "doping_at_that_power_factor_per_cm3": {"300 K": 1e+21, "600 K": 1e+21, "900 K": 1e+21}, "seebeck_coefficient_at_that_power_factor_microvolt_per_K": {"300 K": 76, "600 K": 140, "900 K": 186}, "with_a_coefficient_of_at_least_100_microvolt_per_K": {"highest_power_factor_over_relaxation_time_1e10_W_per_m_K2_s": {"300 K": 6.1}, "doping_at_that_power_factor_per_cm3": {"300 K": 2e+20}, "seebeck_coefficient_at_that_power_factor_microvolt_per_K": {"300 K": 100}}, "gap_of_these_bands_eV": 2.68}, "structure": {"cell": {"a": 7.699, "b": 7.698, "c": 6.584, "beta": 125.29}, "sites": [["Cu", "4a", 0, 0.1403, 0], ["Al", "4a", 0.0209, 0.3812, 0.5003], ["Se", "4a", 0.1401, 0.1245, 0.7501], ["S", "4a", 0.1361, 0.3801, 0.2506]], "relaxed_in": "r²SCAN", "starting_structure": "a calculated one from the Open Quantum Materials Database"}, "ground_state": {"method": "r²SCAN", "program": "dft", "energy_above_hull_meV_per_atom": 5, "magnetic_order": "none"}, "notes_on_the_results": {"notes": ["The bands are r²SCAN's, corrected by a fit to HSE06's own levels at 51 k-points. Near the edges the fit misses a point that is left out of it by about 5 meV, on average.", "The bands have a gap of 2.68 eV, against a gap of 1.87 eV in r²SCAN with spin–orbit coupling.", "Within 0.3 eV of their top, the valence bands have maxima at Γ (one valley), at Γ (one valley, 0.19 eV lower) and at Γ (one valley, 0.24 eV lower).", "The highest power factor is sought among the dopings of 10¹⁷ to 10²¹ per cm³ that give the coefficient the carriers' own sign, and leave the Fermi level within 0.5 eV of the gap. At 300, 600 and 900 K it is still rising at one of those limits. At 300 K its coefficient is under 100 μV/K in size, so the carriers' own conduction of heat would leave a poor thermoelectric."]}, "run_times": {"this_property": ["r²SCAN+SOC single point with band energies, 8 runs (8 atoms, 60 k-points): from 10 s (bands at 5 k-points) to 26 s (bands at 87 k-points) on 16 vCPUs (AMD EPYC), summing to 2.1 min.", "Gaussian-process model of a hybrid's correction to the bands, 3 runs: 2 to 3 s each on 4 vCPUs (AMD EPYC), summing to 7 s.", "HSE06+SOC single point with band energies, 2 runs (8 atoms, 3×3×3 k-mesh, light settings): 89 s (bands at 18 k-points) and 1.7 min (bands at 23 k-points) on 16 vCPUs (AMD EPYC).", "BoltzTraP2, band interpolation and Boltzmann transport (8 atoms, 14 bands, 399 irreducible k-points): 30 s on 4 vCPUs (AMD EPYC).", "BoltzTraP2, band interpolation and search for valleys (8 atoms, 14 bands, 399 irreducible k-points): 25 s on 4 vCPUs (AMD EPYC).", "Together these used 88 vCPU-minutes."]}}